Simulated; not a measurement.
{"formula": "SrScB12", "space_group": "P4/mmm", "property": "plasma frequency and Fermi velocity", "method": {"name": "r²SCAN", "program": "The DFT code and BoltzTraP2 26.3.1", "known_error": "In our tests on 28 metals, its plasma frequencies missed the measured ones by 13% in the median and were mostly too high, most of all in the magnets Fe and FeSn, at 1.7 and 2.6 times the measured."}, "notes": ["BoltzTraP2 interpolated the bands from 147 irreducible k-points. The sums over the Fermi surface are at 300 K, without spin–orbit coupling. The plasma frequency is Drude's, unscreened. All electrons are taken to have one mean free path λ, which isn't calculated. Correlations that make electrons heavier are left out."], "structure": {"cell": {"a": 4.119, "c": 8.242}, "sites": [["Sr", "1a", 0, 0, 0], ["Sc", "1b", 0, 0, 0.5], ["B", "2h", 0.5, 0.5, 0.1029], ["B", "2h", 0.5, 0.5, 0.4019], ["B", "8t", 0.2005, 0.5, 0.2546]], "relaxed_in": "r²SCAN", "starting_structure": "a calculated one from the Alexandria database"}, "values": {"plasma_frequency_eV": 3.03, "rms_fermi_velocity_1e5_m_per_s": 5.99, "resistivity_times_mean_free_path_1e-16_ohm_m2": 32.4, "lowest_plasma_frequency_eV": 2.31, "highest_plasma_frequency_eV": 3.34, "resistivity_times_mean_free_path_along_best_axis_1e-16_ohm_m2": 26.8, "resistivity_times_mean_free_path_along_worst_axis_1e-16_ohm_m2": 55.6}, "ground_state": {"method": "r²SCAN", "program": "dft", "energy_above_hull_meV_per_atom": 72, "magnetic_order": "none"}, "notes_on_the_results": {"notes": ["The plasma frequency is 3.34 eV in the ab plane and 2.31 along c, with a root mean square of 3.03. On their own k-mesh, these sums have 0.098 states per eV and atom at the Fermi level.", "The resistivity times λ is 26.8 × 10⁻¹⁶ Ω m² in the ab plane and 55.6 along c, with a harmonic mean of 32.4."]}, "run_times": {"this_property": ["r²SCAN single point with band energies (14 atoms, 300 k-points, bands at 65 k-points): 13 s on 4 vCPUs (Intel Xeon).", "r²SCAN single point with band energies, 2 runs (14 atoms, 300 k-points): 4 s (bands at 147 k-points) and 5 s (bands at 320 k-points) on 16 vCPUs (AMD EPYC).", "BoltzTraP2, band interpolation and Boltzmann transport, 2 runs (14 atoms, 2 bands): 4 s (65 irreducible k-points) and 8 s (147 irreducible k-points) on 4 vCPUs (Intel Xeon).", "Together these used 4.1 vCPU-minutes."]}}